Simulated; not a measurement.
{"formula": "Cs2GaTiBr6", "space_group": "Immm", "property": "Bader charges", "method": {"name": "r²SCAN+U+rVV10 (U = 1.4 eV on Ti), with Bader's analysis of the density", "program": "our DFT code", "known_error": "In our tests on over 100 crystals, our DFT code's and VASP's mean charges of an element differed by 0.01 e in the median, and by about 0.3 e at most, in perchlorates, where our DFT code's match a calculation with all the electrons."}, "notes": ["A Bader charge is not an oxidation state: in a salt it's usually smaller, and in an alloy it also counts how the atoms share the space.", "Our own script averages the atoms' charges, and gives any maximum of the density on a bond between two like atoms of a non-metal or metalloid to those atoms.", "The remaining notes are on the crystal's structure and ground state.", "In our tests on five chlorides and bromides, the gap in r²SCAN with a U was up to 1.5 eV too narrow.", "r²SCAN+U+rVV10 can choose the wrong magnetic order, or give one to a crystal that really has none.", "A U can give moments to a compound with one d electron that really has none, as it does the metal SrVO₃, and VO₂, whose ions really pair.", "With a U, an order of the d orbitals can distort a crystal far more than it really does."], "structure": {"cell": {"a": 7.78, "b": 7.827, "c": 11.083}, "sites": [["Cs", "4i", 0, 0, 0.2506], ["Ga", "2b", 0, 0.5, 0.5], ["Ti", "2d", 0.5, 0, 0.5], ["Br", "4j", 0.5, 0, 0.2642], ["Br", "8n", 0.2336, 0.2645, 0]], "relaxed_in": "r²SCAN+U+rVV10 (U = 1.4 eV on Ti)", "starting_structure": "a calculated one from the Alexandria database"}, "values": {"mean_charges_e": {"Cs": 0.87, "Ga": 0.72, "Ti": 1.78, "Br": -0.71}, "mean_basin_volumes_Å3": {"Cs": 39.7, "Ga": 20.3, "Ti": 10.4, "Br": 37.9}}, "ground_state": {"method": "r²SCAN+U+rVV10", "program": "our DFT code", "energy_above_hull_meV_per_atom": 54, "magnetic_order": "antiferromagnetic"}, "notes_on_the_results": {"notes": ["The remaining notes are on the crystal's structure and ground state.", "The crystal's structure is within 0.1 Å of space group Fm-3m.", "The crystal's relaxation began in space group Fm-3m with 10 atoms in the primitive cell, and didn't keep that symmetry.", "The spins lie 7.8 Å or more apart and hardly couple, so they would be paramagnetic at all but the lowest temperatures."]}, "run_times": {"this_property": ["Our DFT code, r²SCAN+U+rVV10 single point with Bader charges (20 atoms, 64 k-points, spin-polarised): 82 s on 16 vCPUs (Intel Xeon)."]}}